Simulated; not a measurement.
{"formula": "Sr3PbNiO6", "space_group": "R-3c", "property": "orbital make-up of the electronic states", "method": {"name": "r²SCAN+U (U = 2.4 eV on Ni), with Löwdin's projections of the states", "program": "our DFT code", "known_error": "In our tests on eleven compounds of Cr to Ni, VASP's U, which acts on other orbitals than our DFT code's, gave the d states 1 to 9 points more of the valence edge, in one made the lowest empty state another band's, and moved the d states' centre up by up to 0.4 eV and the anion's p down by up to 0.6 in the five where those were compared, while another choice of orbitals often changes a share by 10 to 60% of itself."}, "notes": ["Our DFT code projects the states on free atoms' orbitals, made orthogonal by Löwdin's method, and our own script averages over energy, so counts and shares are approximate.", "A shell's centre is the mean energy of the middle 80% of its filled states, over all its element's atoms, and its marks are the means around their 10% and 90% points. Its count includes its share of the bonds, so a formally empty shell has one too.", "What a shell has below the lowest energy that is counted, as in the 2s bands of N, O and F, is left out, so its count can be short.", "Energies are from the valence-band top, and states are counted down to −12 eV, or −17 for Pb 6s. A shell may have gaps between its marks, so its centre is a mean and needn't be a level. Weight in a distant band can pull a mark far out, and the centre too.", "The U lowers the filled states of the shell that it acts on and raises the empty ones, so these figures depend on its size.", "The shares of the highest filled and the lowest empty state are means over any states that are degenerate with them. Those within 0.3 eV can differ, since a flatter band nearby can outweigh that state.", "The rest of the states lies in shells that aren't named, such as most elements' outer s, or in no orbital, as between the atoms. Most metals' empty p shells aren't projected on, so their neighbours' counts and shares take in part of that weight.", "The empty d shell of Sr is projected on for the shares, and not for the counts.", "The d shell of Sr is wide enough to take in part of the neighbours' states, so its weight in the filled states can be too high.", "These states are calculated without spin–orbit coupling, which would split Pb 6p.", "The remaining notes are on the crystal's structure and ground state.", "In our tests on oxides of divalent Mn or Ni, the gap in r²SCAN with a U was mostly too narrow, by up to 1.8 eV.", "r²SCAN+U can choose the wrong magnetic order, or give one to a crystal that really has none."], "values": {"filled_shells": {"Pb 6s": {"electrons_per_atom": 1.0, "centre_eV": -7.37, "lower_mark_eV": -7.7, "upper_mark_eV": -6.2}, "Pb 6p": {"electrons_per_atom": 1.0, "centre_eV": -3.48, "lower_mark_eV": -4.4, "upper_mark_eV": -2.1}, "Ni 3d": {"electrons_per_atom": 8.2, "centre_eV": -2.62, "lower_mark_eV": -4.8, "upper_mark_eV": -0.7}, "O 2p": {"electrons_per_atom": 5.2, "centre_eV": -2.05, "lower_mark_eV": -4.1, "upper_mark_eV": -0.8}}, "shares_within_0.3_eV_of_the_valence_band_top_percent": {"O 2p": 71, "Ni 3d": 23, "Sr 4d": 3, "the rest": 3}, "shares_within_0.3_eV_of_the_conduction_band_bottom_percent": {"O 2p": 41, "Pb 6s": 23, "Sr 4d": 6, "Ni 3d": 1, "the rest": 29}, "shares_of_the_highest_filled_state_percent": {"O 2p": 73, "Ni 3d": 22, "Sr 4d": 3, "the rest": 3}, "shares_of_the_lowest_empty_state_percent": {"O 2p": 37, "Pb 6s": 22, "Sr 4d": 6, "Ni 3d": 2, "the rest": 34}}, "structure": {"cell": {"a": 9.711, "c": 11.369}, "sites": [["Sr", "18e", 0.3723, 0, 0.25], ["Pb", "6a", 0, 0, 0.25], ["Ni", "6b", 0, 0, 0], ["O", "36f", 0.0202, 0.1766, 0.3836]], "relaxed_in": "r²SCAN+U (U = 2.4 eV on Ni)", "starting_structure": "a calculated one from the Materials Project"}, "ground_state": {"method": "r²SCAN+U", "program": "our DFT code", "energy_above_hull_meV_per_atom": 0, "magnetic_order": "antiferromagnetic"}, "run_times": {"this_property": ["Our DFT code, r²SCAN+U single point with density of states, 2 runs (44 atoms, 36 k-points, 288-point k-mesh for the density of states, spin-polarised): 3.4 to 9.4 min each on 16 vCPUs.", "Of these, the runs added for the analysis of the shells (methods run: r²SCAN+U) used 55 vCPU-minutes.", "Of these, the runs added for the analysis of the band edges (methods run: r²SCAN+U) used 2.5 vCPU-hours.", "A calculation may also rest on runs that weren't added for it."]}}